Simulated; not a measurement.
{"formula": "Ru", "space_group": "P6_3/mmc", "property": "optical response and colour of a metal", "method": {"name": "r²SCAN", "program": "dft", "known_error": "In our tests on 21 metals, its reflectance near 633 nm missed the measured one by 4 percentage points in the median, but by 19 to 28 in copper, TiN and AuAl₂, and in an earlier test by 38 in VN."}, "notes": ["The spectrum is that of independent particles, without local fields or spin–orbit coupling. The free electrons' damping isn't calculated, but taken as 0.1 eV. The transitions between bands are smeared by 0.1 eV, and their lifetimes, which would smooth peaks and dips, are left out.", "A reflectance is a flat surface's at normal incidence, and the colour is that of its mirror reflection in daylight. They and ε are means over polarisations. The film is free-standing and has that mean ε, and the sunlight is AM1.5G. The sphere is far smaller than the wavelength, and a value for a range is a mean over photon energy.", "The lowest plasmon is taken as the first energy at which ε₁ rises through zero with an ε₂ under 2, or under 5 if that zero is sharp. The strongest peak of energy loss can lie far higher. Over 8 eV ε₁ often grazes zero, so the plasmon can be many eV wide, and another zero could have counted. Its energy hasn't been tested against measurement.", "The remaining notes are on the crystal's structure and ground state.", "A crystal with this formula and space group has been made, but this one began from another, predicted structure, and needn't have the same arrangement of atoms."], "structure": {"cell": {"a": 2.688, "c": 8.652}, "sites": [["Ru", "2a", 0, 0, 0], ["Ru", "2c", "1/3", "2/3", 0.25]], "relaxed_in": "r²SCAN", "starting_structure": "a calculated one from the Alexandria database"}, "values": {"unscreened_plasma_energy_of_free_electrons_eV": 8.53, "least_unscreened_plasma_energy_over_polarisations_eV": 7.98, "polarisation_of_plasmon_and_onset": "none, as they are those of the mean ε", "lowest_plasmon_eV": 10.55, "interband_onset_eV": null, "reflectance_percent": {"450 nm": 76, "550 nm": 73, "633 nm": 75, "650 nm": 75}, "permittivity_at_633_nm": {"ε1": -23, "ε2": 48}, "interband_ε2": {"0.5 eV": 157, "0.75 eV": 70, "1 eV": 53, "1.25 eV": 54, "1.5 eV": 60, "2 eV": 46, "3 eV": 28, "5 eV": 5.9}, "plasmonic_quality_−ε1/ε2_at_633_nm": 0.48, "colour_CIELAB": {"L*": 89, "a*": 0, "b*": -1, "C*": 1}, "sunlight_absorbed_by_an_opaque_piece_percent": 23, "daylight_through_a_10_nm_film_percent": 6, "width_of_hyperbolic_range_eV": 0.0, "absorption_of_a_small_sphere_in_water_um2_per_um3": {"400 to 700 nm": 5.5, "700 to 1350 nm": 2.1}, "mean_interband_ε2_from_800_to_2500_nm": 68}, "ground_state": {"method": "r²SCAN", "program": "dft", "energy_above_hull_meV_per_atom": 89, "magnetic_order": "none"}, "notes_on_the_results": {"notes": ["The free electrons' plasma energy is 8.53 eV (8.8 across c and 8.0 along c). With the transitions between bands, the lowest plasmon lies at 10.55 eV, where the mean ε₁ rises through zero and ε₂, with the free electrons' part, is 0.95.", "Up to 8 eV, the mean ε₂ of the transitions between bands has a local peak of 69 at 1.6 eV. It is already over 1 at 0.3 eV, the lowest energy that is looked at, so no onset is given. A clear window, in which it stays under 1 just above the plasmon, is looked for only where the plasmon lies under 5 eV.", "At 633 nm, depending on the polarisation, it reflects 72% across c and 79% along c, a contrast of 6 points by the unrounded values.", "The absorption of a small sphere of it in water has no strong, clear peak between 0.5 and 5 eV, but rises to 30 μm² per μm³ by 5 eV. The sphere's plasmon needs ε₁ near −3.5 and a small ε₂.", "From 1.48 eV to 1.56 eV, ε₁ is negative for one polarisation and positive for another. But to count as hyperbolic it has to be larger in size than ε₂ in both, and no such range is 0.05 eV wide. Within that stretch it comes nearest at 1.52 eV, where ε is 1.8 + 62i across c and −26 + 69i along c.", "The remaining notes are on the crystal's structure and ground state.", "Another structure of this formula, a measured one (COD 9017842) in space group P6_3/mmc too but with its atoms arranged differently, lies 88 meV per atom below the crystal."]}, "run_times": {"this_property": ["r²SCAN single point with independent-particle optics (4 atoms, 1,280 k-points, 38 empty bands): 5.0 min on 4 vCPUs (AMD EPYC)."]}}